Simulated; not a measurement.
{"formula": "Ba2MgAg3In4", "space_group": "P-4m2", "property": "orbital make-up of the electronic states", "method": {"name": "r²SCAN, with Löwdin's projections of the states", "program": "our DFT code", "known_error": "In our tests on 61 crystals, our DFT code and VASP agreed within 0.05 eV on a centre and 1 point on a share nine times in ten, but another choice of orbitals often changes a share by 10 to 60% of itself, and typically moves a centre by 0.1 eV, or by 0.3 for an early metal's d and 0.7 for a metal's p."}, "notes": ["Our DFT code projects the states on free atoms' orbitals, made orthogonal by Löwdin's method, and our own script averages over energy, so counts and shares are approximate.", "A shell's centre is the mean energy of the middle 80% of its filled states, over all its element's atoms, and its marks are the means around their 10% and 90% points. Its count includes its share of the bonds, so a formally empty shell has one too.", "Energies are from the Fermi level, and states are counted down to −12 eV, or −17 for Ba 5p, In 5s and In 5p. A shell may have gaps between its marks, so its centre is a mean and needn't be a level. Weight in a distant band can pull a mark far out, and the centre too.", "Densities of states are of both spins, and are converged to about 5%, except beside narrow peaks and in dips. Those at the Fermi level are averaged over about 0.1 eV, so beside a steep edge they take in its tail.", "The rest of the states lies in shells that aren't named, such as most elements' outer s, or in no orbital, as between the atoms. Most metals' empty p shells aren't projected on, so their neighbours' counts and shares take in part of that weight.", "The empty d shell of Ba is projected on for the shares, and not for the counts.", "The d shell of Ba is wide enough to take in part of the neighbours' states, so its weight at the Fermi level can be too high.", "These states are calculated without spin–orbit coupling, which would split Ba 5p and In 5p."], "structure": {"cell": {"a": 4.768, "c": 12.105}, "sites": [["Ba", "2g", 0, 0.5, 0.253], ["Mg", "1a", 0, 0, 0], ["Ag", "1b", 0.5, 0.5, 0], ["Ag", "2g", 0, 0.5, 0.6319], ["In", "1c", 0.5, 0.5, 0.5], ["In", "1d", 0, 0, 0.5], ["In", "2g", 0, 0.5, 0.8657]], "relaxed_in": "r²SCAN", "starting_structure": "a calculated one from the Alexandria database"}, "values": {"filled_shells": {"Ba 5p": {"electrons_per_atom": 6.0, "centre_eV": -13.74, "lower_mark_eV": -13.8, "upper_mark_eV": -13.5}, "Ag 4d": {"electrons_per_atom": 9.8, "centre_eV": -4.88, "lower_mark_eV": -5.5, "upper_mark_eV": -4.3}, "In 5s": {"electrons_per_atom": 1.5, "centre_eV": -5.29, "lower_mark_eV": -7.2, "upper_mark_eV": -1.7}, "In 5p": {"electrons_per_atom": 2.7, "centre_eV": -1.86, "lower_mark_eV": -5.6, "upper_mark_eV": -0.2}}, "states_at_the_fermi_level_per_eV_per_atom": 0.61, "mean_states_per_eV_per_atom_in_ranges_from_the_fermi_level": {"−1.5 to 0 eV": 0.52, "−0.3 to 0 eV": 0.69, "0 to 0.3 eV": 0.56, "0 to 1.5 eV": 0.41}, "shares_at_the_fermi_level_percent": {"In 5p": 60, "Ba 5d": 25, "In 5s": 3, "Ag 4d": 3, "the rest": 9}, "states_at_the_fermi_level_per_eV_per_atom_of_its_element": {"Ba 5d": 0.76, "Ag 4d": 0.064, "In 5s": 0.05, "In 5p": 0.91}}, "ground_state": {"method": "r²SCAN", "program": "our DFT code", "energy_above_hull_meV_per_atom": 87, "magnetic_order": "none"}, "notes_on_the_results": {"notes": ["Within 1.5 eV of the Fermi level the density of states, per eV and atom and averaged over about 0.1 eV, is highest (0.74) at −0.25 eV. It stays above half of that from −1.43 to +0.68 eV. Within 1.5 eV of the Fermi level it is lowest (0.27) at +1.45 eV."]}, "run_times": {"this_property": ["Our DFT code, r²SCAN single point with density of states, 2 runs (10 atoms, 192 k-points, 1,176-point k-mesh for the density of states): 24 to 62 s each on 16 vCPUs.", "Of these, the runs added for the analysis of the shells (methods run: r²SCAN) used 17 vCPU-minutes.", "Of these, the runs added for the analysis of the Fermi level (methods run: r²SCAN) used 6.4 vCPU-minutes.", "A calculation may also rest on runs that weren't added for it."]}}